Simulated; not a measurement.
{"formula": "TiNiPb", "space_group": "F-43m", "property": "spin–orbit splittings at the band edges", "method": {"name": "r²SCAN with spin–orbit coupling", "program": "dft", "known_error": "In our tests on 11 semiconductors with no atom heavier than tellurium, r²SCAN's split-off energies were typically 5% under the measured ones (in Carrier and Wei, arXiv:cond-mat/0403409), while its gaps are usually too narrow, and its spin splittings have had only one test against measurement (Sakano et al., arXiv:1205.3005)."}, "notes": ["The bands, and so the gap, were made self-consistent with spin–orbit coupling, with no atom moved.", "Coordinates of k are in the reciprocal axes of the conventional cell.", "The remaining notes are on the crystal's structure and ground state.", "Without spin–orbit coupling, the gap in r²SCAN of a compound of Pb, Bi or Po can be far wider than the real one, as it is in PbTe and Bi₂Te₃."], "values": {"r²SCAN_gap_without_the_coupling_eV": 0.41, "r²SCAN_gap_with_the_coupling_eV": 0.4, "valence_top_at": "Γ", "conduction_bottom_at": "near k = (1, 0.03, 0)", "valence_split_off_energy_eV": 0.058, "valence_spin_splitting_meV": 0, "conduction_spin_splitting_meV": 24, "conduction_spin_splitting_coefficient_α_eV_Å": 0.41}, "structure": {"cell": {"a": 6.001}, "sites": [["Ti", "4a", 0, 0, 0], ["Ni", "4c", 0.25, 0.25, 0.25], ["Pb", "4b", 0.5, 0.5, 0.5]], "relaxed_in": "r²SCAN", "starting_structure": "a calculated one from the Alexandria database"}, "ground_state": {"method": "r²SCAN", "program": "dft", "energy_above_hull_meV_per_atom": 0, "magnetic_order": "none"}, "notes_on_the_results": {"notes": ["Without the coupling, the valence edge at Γ is a threefold level. With it, the edge there is fourfold, counting spins, and a twofold level lies 58 meV lower, which is the split-off energy.", "Without the coupling, the conduction edge isn't a threefold level that lies clear of the other bands, so it gets no split-off energy.", "Spins at the valence edge: the band's two branches lie within 1 meV of each other. At Γ the level is fourfold, or nearly, so no one linear coefficient describes it.", "Spins at the conduction edge: the band's two branches lie 24 meV apart. The edge lies 0.029 Å⁻¹ from X, where time reversal makes them meet, and 6.6 meV lower than the band there. Near X they part by 2αk, with a linear coefficient α of 0.41 eV Å across [1 0 0] and next to nothing along it. The spins turn the opposite way to k as k goes round the point, in Dresselhaus's pattern. Their component along any one axis makes up at most 50% of their squared length, with each direction of k weighted by its splitting squared. The points that are equivalent to it, or nearly, have other axes, and over them all the share is 33%. Rashba's pattern makes up 0% of the spins' squared length, with the same weights."]}, "run_times": {"this_property": ["r²SCAN+SOC single point with band energies (3 atoms, 7×7×7 k-mesh, with a search for the band edges over many further k-points): 7 s on 4 vCPUs (Intel Xeon)."]}}